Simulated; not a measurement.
{"formula": "Cs3KAu2Bi2", "space_group": "Pm", "property": "relaxed structure and formation energy", "method": {"name": "r²SCAN+rVV10", "program": "dft"}, "notes": ["The values with spin–orbit coupling rest on a further run, with no atom moved. All the others leave it out. In our tests on four compounds of Pb, formation energies lay 0.12 eV per atom below measured enthalpies on average without the coupling, and 0.03 below with it.", "The hull is built from a list of measured and predicted phases of these elements, in the same method. Most of those were relaxed by a learned potential and then loosely by DFT, which in a few left the potential's cell as it was.", "In our tests the cohesive energies of 22 transition metals missed by 0.4 eV per atom on average, and a compound carries its elements' errors in proportion.", "Without spin–orbit coupling, which lowers free atoms of Tl, Pb, Bi and Po, the cohesive energy is too high.", "A label such as Cs1 counts that element's sites, in the structure's order.", "The formation energy is relative to bcc Cs, bcc K, fcc Au and rhombohedral Bi.", "Our list of phases has no other structure of this formula, so none was compared."], "caution": "Some of these results are doubtful; see the notes after them.", "values": {"formation_energy_eV_per_atom": -0.519, "energy_above_hull_meV_per_atom": 9, "cohesive_energy_eV_per_atom": 2.52, "band_gap_eV": 1.11, "gap_is_direct": true, "least_direct_gap_eV": 1.11, "density_g_per_cm3": 6.38, "volume_Å3_per_atom": 40.65, "magnetic_order": "none", "formation_energy_with_spin_orbit_eV_per_atom": -0.497, "band_gap_with_spin_orbit_eV": 1.06, "least_direct_gap_with_spin_orbit_eV": 1.12, "dimensions_of_bonding": 3, "is_polar": true, "nearest_neighbours_Å": {"Au–Bi": 2.73, "K–Au": 3.52, "Cs–Au": 3.63}, "neighbours": {"Cs1": "2 Au at 3.68 Å, 4 Bi (1 at 3.74, 1 at 3.81 and 2 at 3.86 Å), 5 Cs (2 at 3.85 to 4.02 and 3 at 4.70 to 4.79 Å) and 2 K at 4.42 Å", "Cs2": "4 Au (2 at 3.63 and 2 at 4.13 Å), 4 Cs (1 at 3.85, 1 at 4.02 and 2 at 4.06 Å), 4 Bi (1 at 3.95, 1 at 4.07 and 2 at 4.40 Å) and 2 K at 4.68 Å [1 more Bi at 4.78 Å]", "Cs3": "4 Au (2 at 3.69 and 2 at 3.95 Å), 3 K (1 at 3.79, 1 at 4.09 and 1 at 4.77 Å), 5 Bi at 4.01 to 4.71 Å and 4 Cs (2 at 4.06 and 2 at 4.70 Å)", "K": "2 Au at 3.52 Å, 4 Bi (1 at 3.75, 1 at 3.81 and 2 at 3.86 Å) and 7 Cs at 3.79 to 4.77 Å", "Au": "2 Bi at 2.73 and 2.74 Å (174° apart), 1 K at 3.52 Å, 2 Au at 3.53 and 3.62 Å and 5 Cs at 3.63 to 4.13 Å", "Bi1 and Bi2": "2 Au at 2.73 to 2.74 Å (80 to 83° apart), 6 Cs at 3.74 to 4.40 Å and 2 K at 3.75 to 3.86 Å [1 more Cs at 4.71 to 4.78 Å]"}, "lowest_mixture_of_other_formulas": [{"formula": "Cs2AuBi", "space_group": "Cmcm", "share_of_atoms": 0.5, "formation_energy_eV_per_atom": -0.536, "structure_is_by_analogy": true}, {"formula": "CsKAuBi", "space_group": "P2_1/m", "share_of_atoms": 0.5, "formation_energy_eV_per_atom": -0.52, "structure_is_by_analogy": true}], "energy_above_that_mixture_meV_per_atom": 9}, "structure": {"cell": {"a": 6.548, "b": 7.156, "c": 7.433, "beta": 110.98}, "sites": [["Cs", "1a", 0, 0, 0], ["Cs", "1a", 0.3573, 0, 0.6857], ["Cs", "1b", 0.3161, 0.5, 0.4167], ["K", "1b", 0.6604, 0.5, 0.1007], ["Au", "2c", 0.8428, 0.2532, 0.5398], ["Bi", "1a", 0.6045, 0, 0.272], ["Bi", "1b", 0.0546, 0.5, 0.8282]], "relaxed_in": "r²SCAN+rVV10", "before_relaxation": {"source": "a calculated one from the Open Quantum Materials Database", "space_group": "Pm", "cell": {"a": 6.995, "b": 7.379, "c": 7.19, "beta": 110.37}, "sites": [["Cs", "1a", 0, 0, 0], ["Cs", "1a", 0.3401, 0, 0.6685], ["Cs", "1b", 0.3571, 0.5, 0.368], ["K", "1b", 0.6963, 0.5, 0.0397], ["Au", "2c", 0.8512, 0.2526, 0.5082], ["Bi", "1a", 0.5972, 0, 0.2577], ["Bi", "1b", 0.0892, 0.5, 0.7807]]}}, "notes_on_the_results": {"notes": ["DFT reaches this structure both by itself and after a learned potential has taken the relaxation's first steps. No distortion of lower symmetry was looked for, except any that an order of spins or orbitals brings, so the crystal may be unstable against one.", "The crystal's relaxation moved far from the starting structure.", "No moments survive from a start with parallel spins.", "The band gap is direct, at Γ.", "Spin–orbit coupling narrows the gap in r²SCAN+rVV10 little, if at all. In our tests on such compounds of Pb, Bi or Po, that gap was typically 20 to 30% narrower than HSE06's, which may itself be too wide."], "on_the_method": {"known_error": "On compounds with a large volume per atom in our tests, it missed measured formation enthalpies by 0.06 eV per atom and volumes by 1.7% on average. Its competing phases and elements may have used any of our builds. Put on one zero, their energies agreed within 0.13 meV per atom in nine of ten, but about one magnetic run in fifty ended in another state."}}, "run_times": {"relaxation_and_ground_state": ["The learned potential PET-MAD, first guess at the structure, which DFT may not use (8 atoms): 13 s on 4 vCPUs (AMD EPYC).", "r²SCAN+rVV10 single point, 3 runs (8 atoms): from 10 s (3×3×3 k-mesh) to 23 s (36 k-points, spin-polarised) on 4 vCPUs (Intel Xeon), summing to 56 s.", "r²SCAN+rVV10 relaxation, 2 runs (8 atoms): 10 s (120 k-points, 2 steps) and 14 s (36 k-points, 7 steps) on 16 vCPUs.", "r²SCAN+rVV10 relaxation, 2 runs (8 atoms, 3×3×3 k-mesh): 12 s (2 steps) and 22 s (5 steps) on 4 vCPUs (Intel Xeon).", "r²SCAN+rVV10 single point with band energies (8 atoms, 36 k-points, bands at 92 k-points): 27 s on 16 vCPUs (Intel Xeon).", "r²SCAN+rVV10 single point with band energies (8 atoms, 36 k-points, bands at 22 k-points): 18 s on 4 vCPUs (Intel Xeon).", "r²SCAN+rVV10+SOC single point with band energies (8 atoms, 3×3×3 k-mesh, bands at 13 k-points): 21 s on 16 vCPUs (Intel Xeon).", "r²SCAN+rVV10+SOC single point with band energies (8 atoms, 3×3×3 k-mesh, with a search for the band edges over many further k-points): 18 s on 16 vCPUs (Intel Xeon).", "Together these used 32 vCPU-minutes."]}}